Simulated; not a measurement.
{"formula": "Fe3Al2Si3O12", "space_group": "Ia-3d", "property": "the elastic constants, and the bulk, shear and Young's moduli", "method": {"name": "small strains, starting from the crystal as relaxed in rev-vdW-DF2", "program": "VASP 6.6.1", "run_in": "rev-vdW-DF2", "as_run": ["VASP strained the relaxed crystal, in rev-vdW-DF2."], "in_general": "The cell is strained slightly along each independent direction, its atoms are relaxed, and the elastic constants are read from the stresses, in the ground state's own method and magnetic order. The moduli are Hill's means for a dense polycrystal at 0 K. They say how a perfect crystal gives at first, and nothing of when it yields or breaks. Our DFT code, VASP or ABINIT gives the forces and stresses, and our own scripts fit the constants to them. Outside our DFT code they also relax the atoms, and they correct VASP's stress for its cutoff.", "caveats": ["The ground state's runs didn't search the filling of the open d or f shell, so a state of lower energy, perhaps with a gap, may have been missed."]}, "notes": ["VASP strained the relaxed crystal, in rev-vdW-DF2."], "values": {"bulk_modulus_in_GPa": null, "shear_modulus_in_GPa": null, "Young's_modulus_in_GPa": null}, "structure": {"cell": {"a": 11.554}, "sites": [["Fe", "24c", 0.125, 0, 0.25], ["Al", "16a", 0, 0, 0], ["Si", "24d", 0.375, 0, 0.25], ["O", "96h", 0.0339, 0.0506, 0.6526]], "relaxed_in": "rev-vdW-DF2", "starting_structure": "a measured one from the Crystallography Open Database"}, "notes_on_the_results": {"notes": ["Stiffness: no result. A strained cell's calculation didn't finish."]}, "run_times": {"this_calculation": ["The learned potential PET-OMat, finite-difference Hessian to precondition DFT's relaxation, 2 runs (80 atoms): 18 to 19 s each on 4 vCPUs (Intel Xeon).", "VASP, rev-vdW-DF2 relaxation in a fixed cell for the elastic constants, unfinished (80 atoms, 6×6×6 k-mesh, spin-polarised): 5.0 h on 32 vCPUs (Intel Xeon).", "Together these used 160 vCPU-hours."]}}